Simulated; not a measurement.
{"formula": "Bi4O5Br2", "space_group": "P2_1", "property": "refractive index and optical absorption", "method": {"name": "r²SCAN by independent particles, moved to HSE06's gap, without excitons, local fields, phonons or spin–orbit coupling", "program": "dft", "known_error": "In our tests on 54 crystals with direct gaps over 1.2 eV, it missed the refractive index measured below the gap by 3% on average, while Abbe numbers were about a quarter too high, and absorption near the edge was often only half the measured."}, "notes": ["If p, d or f levels of Bi form a band edge, spin–orbit coupling mixes them, which can brighten a weak or forbidden transition, though not one that parity forbids, and can shrink the spread between polarisations.", "The onsets share the error of HSE06's gap. In our tests on 56 compounds of Tl, Pb or Bi, HSE06 without spin–orbit coupling missed the measured gap by 0.5 eV on average, and was usually too wide.", "Coordinates of k are in the reciprocal axes of the conventional cell.", "The remaining notes are on the crystal's structure and ground state.", "With spin–orbit coupling a gap in r²SCAN is usually too narrow, so it needn't be nearer the real one than the gap without."], "caution": "Some of these results are doubtful; see the notes after them.", "values": {"refractive_index_at_long_wavelengths": 2.27, "electronic_permittivity": 5.15, "refractive_index_at_589_nm": 2.36, "refractive_index_at_589_nm_by_polarisation": {"at 29° from a": 2.32, "along b": 2.39, "at 37° from c": 2.39}, "birefringence_at_long_wavelengths": 0.064, "birefringence_at_589_nm": 0.074, "abbe_number": 19, "onset_of_direct_absorption_at_1_per_μm_eV": 3.98, "onset_above_band_gap_eV": 0.3, "onset_of_direct_absorption_at_10_per_μm_eV": 4.51, "direct_absorption_at_589_nm_per_μm": 0, "efficiency_of_an_ideal_solar_cell_0.5_μm_thick_by_direct_absorption_percent": 0.1}, "structure": {"cell": {"a": 10.986, "b": 5.661, "c": 14.647, "beta": 98.23}, "sites": [["Bi", "2a", 0.0659, 0, 0.2185], ["Bi", "2a", 0.0961, 0.0262, 0.9558], ["Bi", "2a", 0.144, 0.9175, 0.6964], ["Bi", "2a", 0.2241, 0.4384, 0.3707], ["Bi", "2a", 0.2341, 0.4694, 0.1156], ["Bi", "2a", 0.288, 0.42, 0.849], ["Bi", "2a", 0.4074, 0.9293, 0.2937], ["Bi", "2a", 0.4226, 0.9269, 0.5428], ["O", "2a", 0.0423, 0.3701, 0.2907], ["O", "2a", 0.0772, 0.7065, 0.0898], ["O", "2a", 0.0805, 0.205, 0.0955], ["O", "2a", 0.1517, 0.1658, 0.804], ["O", "2a", 0.1526, 0.668, 0.8041], ["O", "2a", 0.1946, 0.3809, 0.964], ["O", "2a", 0.2481, 0.6905, 0.2635], ["O", "2a", 0.252, 0.1778, 0.2601], ["O", "2a", 0.4238, 0.686, 0.4204], ["O", "2a", 0.4219, 0.1674, 0.4198], ["Br", "2a", 0.1143, 0.9008, 0.4449], ["Br", "2a", 0.2835, 0.4218, 0.6188], ["Br", "2a", 0.3732, 0.9064, 0.0552], ["Br", "2a", 0.4484, 0.9228, 0.7741]], "relaxed_in": "r²SCAN", "starting_structure": "a measured one from the Crystallography Open Database"}, "ground_state": {"method": "r²SCAN", "program": "dft", "energy_above_hull_meV_per_atom": 0, "magnetic_order": "none"}, "notes_on_the_results": {"notes": ["Every transition is moved up by 0.58 eV, which makes the least direct gap 3.75 eV, as in HSE06. The band gap in HSE06 is 3.68 eV, and without phonons nothing is absorbed between the two.", "The transition across r²SCAN's least direct gap, at the zone-boundary point k = (0.5, 0, −0.5), is weak: its Kane energy 2|p|²/m is 0.13 eV, as a mean over polarisations. The first transition at that point whose mean Kane energy is 1 eV or more lies 0.89 eV higher.", "Some polarisation reaches 1 per μm at 3.92 eV, and at 4.21 eV all of them do, a spread of 0.29 eV. The first polarisation lies nearly perpendicular to the ab plane and the last along b, 90° apart.", "Up to 11 eV, the mean ε₂, smoothed by 0.1 eV, has a peak of 9.5 at 5.9 eV.", "Spin–orbit coupling, which is left out, narrows the least direct gap by 0.40 eV, and may move the onsets by as much.", "The remaining notes are on the crystal's structure and ground state.", "The ground state's band edges weren't searched for again with spin–orbit coupling, so its gap with that may be too wide.", "Without spin–orbit coupling, a wide gap in r²SCAN of an oxide of Bi is typically within about 10% of the measured edge of absorption."]}, "run_times": {"this_property": ["HSE06 single point with band energies (44 atoms, 8 k-points, bands at 5 k-points): 73 s on 32 vCPUs (AMD EPYC).", "r²SCAN single point with independent-particle optics (44 atoms, 24 k-points, 12-point k-mesh for the optics, 379 bands, k·p interpolation between the k-points): 78 s on 16 vCPUs (AMD EPYC).", "r²SCAN single point with independent-particle optics (44 atoms, 24 k-points, 1 k-point for the optics, 80 empty bands): 52 s on 16 vCPUs (AMD EPYC).", "Together these used 74 vCPU-minutes."]}}